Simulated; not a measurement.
{"formula": "Na2PbUTe4", "space_group": "P2/m", "property": "effective masses", "method": {"name": "r²SCAN+rVV10 without spin–orbit coupling or phonons, as the bare bands' conductivity masses, averaged over each edge's carriers at 300 K", "program": "The DFT code and BoltzTraP2 26.3.1"}, "notes": ["A carrier's mass is the harmonic mean over directions.", "The distance to the next band is the least at one k-point, among the states within 0.1 eV of the edge.", "The moments are held in their order, which a real crystal may have lost at 300 K. Another order, even of nearly the same energy, can halve or double a heavy mass.", "Values are capped at 50 mₑ. A heavier mass is only rough, and the interpolation's noise can make it far too light.", "In reality an actinide's 5f bands are much changed by spin–orbit coupling and by correlation, which are left out, so the figures for any edge that is made of them are only a rough guide.", "The remaining notes are on the crystal's structure and ground state.", "A partly filled 5f shell has several states in r²SCAN, and a calculation can end in one that is up to 0.1 eV per atom above the lowest, with another gap and another ranking of the magnetic orders.", "The ground state's moments on uranium are the spins alone, without the orbital moments that spin–orbit coupling brings. The real moments on uranium, and their order, may be quite different, or they may vanish.", "Without spin–orbit coupling, the gap in r²SCAN+rVV10 of a compound of Pb, Bi or Po can be far wider than the real one, as it is in PbTe and Bi₂Te₃.", "r²SCAN+rVV10 can choose the wrong magnetic order, or give one to a crystal that really has none."], "caution": "Some of these results are doubtful; see the notes after them.", "values": {"electron_mass_mₑ": 7.3, "electron_masses_by_direction_mₑ": {"along b": 2.8, "along [10−1]": 30, "along [101]": "over 50"}, "electron_density_of_states_mass_mₑ": 6.0, "effective_density_of_conduction_states_at_300_K_per_cm3": 3.7e+20, "distance_to_the_next_conduction_band_of_its_spin_eV": 0.2, "hole_mass_mₑ": 1.3, "hole_masses_by_direction_mₑ": {"along b": 0.43, "along [101]": 29, "at 2° from [10−1]": "over 50"}, "hole_density_of_states_mass_mₑ": 3.4, "effective_density_of_valence_states_at_300_K_per_cm3": 1.6e+20, "distance_to_the_next_valence_band_of_its_spin_eV": 0.15}, "structure": {"cell": {"a": 7.761, "b": 4.522, "c": 7.886, "beta": 109.2}, "sites": [["Na", "1a", 0, 0, 0], ["Na", "1f", 0, 0.5, 0.5], ["Pb", "1e", 0.5, 0.5, 0], ["U", "1g", 0.5, 0, 0.5], ["Te", "2m", 0.2602, 0, 0.7352], ["Te", "2n", 0.262, 0.5, 0.2645]], "relaxed_in": "r²SCAN+rVV10", "starting_structure": "a calculated one from the Alexandria database"}, "ground_state": {"method": "r²SCAN+rVV10", "program": "dft", "energy_above_hull_meV_per_atom": 9, "magnetic_order": "antiferromagnetic"}, "notes_on_the_results": {"notes": ["Electrons: 2.75 mₑ along b, 30.1 along [10−1] and 73 along [101], with a harmonic mean of 7.30. Their density-of-states mass, with all bands and valleys, is 5.99 mₑ. At the edge's own wavevector, the next band of its spin lies 0.24 eV higher. Among the states within 0.1 eV of the edge, that vertical distance falls to about 0.20 eV.", "Holes: 0.43 mₑ along b, 29.4 along [101] and 420 at 2° from [10−1], with a harmonic mean of 1.27. Their density-of-states mass, with all bands and valleys, is 3.43 mₑ. At the edge's own wavevector, the next band of its spin lies 0.43 eV lower. Among the states within 0.1 eV of the edge, that vertical distance falls to about 0.15 eV.", "The gap of these bands, 0.50 eV, is well under HSE06's, 1.33, so their edges may be other states than the real ones, or have other shapes.", "The magnetic cell is twice as large as the crystal's primitive cell. That folds the bands, so the next band can be the same one, brought from another wavevector."], "on_the_method": {"known_error": "We have no test on magnets or on bands as narrow as its electrons', whose masses depend strongly on the functional, and whose real carriers often hop as small polarons."}}, "run_times": {"this_property": ["r²SCAN+rVV10 single point with band energies, 6 runs (16 atoms, 72 k-points, spin-polarised): from 1.9 min (bands at 39 k-points) to 14 min (bands at 320 k-points) on 16 vCPUs, summing to 34 min.", "BoltzTraP2, band interpolation and Boltzmann transport (16 atoms, 14 bands, 460 irreducible k-points): 4 s on 4 vCPUs (AMD EPYC).", "Together these used 9.1 vCPU-hours."]}}